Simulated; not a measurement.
{"step": "H2O* → OH* + H*", "covered_by": "Me-amd*, 4 in the cell, or 2.5 a nm²", "abbreviations": {"Me-amd": "N,N'-dimethylacetamidinate, C4H9N2"}, "face": "Ir(111)", "about": "Part of a network of reactions for the thermal atomic layer deposition of Ir on itself. The slab was cut from the crystal at rev-vdW-DF2's lattice (a = 3.859 Å), and is 11.1 Å thick, with its lowest 67% of atoms held. In rev-vdW-DF2's tests of this slab with Cl, CO and an adatom, a finer k-mesh than the energies' moved an energy of adsorption by up to 0.02 eV (1.0%), a wider cell (where the site was the same) by 0.05 eV (2.3%), and more held layers by 0.06 eV (2.9%), where the percentages are of those energies' mean size.", "method": "Plane-wave PAW DFT in our DFT code. rev-vdW-DF2 made the structures and vibrations, from starts that learned potentials proposed, and r²SCAN+rVV10, optB88-vdW and RPBE are single points on those structures. optB88-vdW is close kin to rev-vdW-DF2, so their agreement shows little. RPBE has no dispersion, so it binds large fragments too weakly, to the slab and to each other. A star marks what is adsorbed. Energies are electronic, with no zero-point energy unless they say so. PET-MAD ran with D3 dispersion. The slab is Ir150, with its lowest 100 atoms held, in a cell of 1.61 nm² by 30 Å, with a dipole correction. Its k-mesh is 2×2 shifted for structures and 3×3 shifted for energies, which are extrapolated from a Gaussian smearing of 0.2 eV. Each energy had a search for lower electronic states. rev-vdW-DF2's also tested for a magnet, and the other methods have spin only where it found one. In a bond or a structure the slab's atoms are marked (s) and the layer's (l), and z is from the slab's highest atom under the layer alone. Atoms count as bonded within 1.22 times the sum of their covalent radii plus 0.1 Å, and hollows of different stacking aren't told apart. Wavenumbers are with the slab held still, so by the reduced mass the stretch of a bond to one of its atoms is too low, by up to about half where that atom is much the lighter. The layer is held still too, so the stretch of a heavy atom's bond to one of its light atoms can be several times too low. The layer's copies are spectators, and whatever the equation names is added to them. Every structure has that same count, which stay whole on the slab but are arranged anew, and its energy is taken against the layer alone, as its own search arranged it, which needn't be the lowest way. What is added can squeeze the spectators into the rest of a small cell, which can cost more than on a wide face at this coverage. Only a metal atom that is added, bare or in a complex, may bond to spectators, and not if one of its ligands is their like. Any other bond to one counts as another species, and so as another step. Whether such a layer would form, or last at a process's temperature, isn't tested here. Each reactant and product is at its lowest found, in a cell of its own with the whole layer.", "the_layer_alone_in_rev-vdW-DF2": {"copies_by_their_bonds": {"N to 1 Ir (×2)": 4}}, "search": "The learned potential PET-MAD began 18 scans and 40 guesses with the bonds half made, tried tops in 64 further arrangements of the spectators, and refined the lowest. DFT tried 3 of its lowest paths, and a lower one may exist. Moves between sites, of the spectators too, are taken to be faster than the step.", "known_errors": ["Against 15 barriers of small molecules on Ru, Rh, Ir and NiAl, derived from measurements (three are those of functionals that match molecular beams, one of them RPBE), the mean absolute error was 0.41 eV (46% of the mean size) in rev-vdW-DF2, 0.50 (55%) in r²SCAN+rVV10, 0.35 (39%) in optB88-vdW and 0.16 (18%) in RPBE. On average rev-vdW-DF2 put the 7 from the gas 0.56 eV (77%) too low, the 5 splittings on the surface 0.29 eV (31%) too low and the 3 recombinations 0.28 eV (22%) too high. In rev-vdW-DF2, 29 differences between them of over 0.2 eV (0.87 on average) were 58% off, and 86% had the right sign. So rev-vdW-DF2 missed our pass mark (0.2 eV and 25%, with differences under 50% off and 85% right in sign). RPBE met it. Trends between faces are barely tested. No measured case had a halogen, a precursor or a large ligand, or was on Mo or a silicide.", "That check is of clean faces. Among spectators only two values were checked, water's binding among O on Ru and CO's barrier to burning among O on Rh (with 0.44 of a layer, against the measured 0.5), and the mean absolute error was 0.18 eV (20% of the mean size) in rev-vdW-DF2, 0.33 (37%) in r²SCAN+rVV10, 0.18 (21%) in optB88-vdW and 0.27 (30%) in RPBE. These are too few for a pass.", "A lower arrangement may exist. A fragment that is no step's reactant has seldom had such a start.", "Of 161 random states and tops on covered faces, a search twice as long from another seed found one lower by over 0.1 eV for 29 (18%), by 1.12 eV at most, and only a higher one for 25. It found one for 1 of the 2 that had none.", "In 14 random cases with no spin in the narrower cells, VASP's r²SCAN+rVV10 gave the saddles' heights over their two ends within 0.008 eV of this program's on average (1.0% of their mean size), and 0.04 eV at worst."], "outcome": "The top is a saddle that was converged on DFT's forces, with a negative curvature along its mode. DFT relaxations from its two sides gave the structures before and after it. Those could stop at 0.05 eV/Å, so either may be a shelf and no true minimum.", "top_above_the_reactants_eV": {"covered": {"rev-vdW-DF2": 0.8, "r²SCAN+rVV10": 0.77, "optB88-vdW": 0.86, "RPBE": 1.12, "range": "0.35 eV, 39% of their mean size (0.09 eV without RPBE)"}, "clean": {"rev-vdW-DF2": 0.79, "r²SCAN+rVV10": 0.86, "optB88-vdW": 0.81, "RPBE": 0.87}}, "top_above_the_free_molecule_eV": {"covered": {"rev-vdW-DF2": 0.24, "r²SCAN+rVV10": 0.15, "optB88-vdW": 0.24, "RPBE": 0.74, "range": "0.59 eV, 172% of their mean size (0.09 eV without RPBE)", "signs": "agree"}, "clean": {"rev-vdW-DF2": 0.26, "r²SCAN+rVV10": 0.16, "optB88-vdW": 0.28, "RPBE": 0.79}}, "top_above_the_products_eV": {"covered": {"rev-vdW-DF2": 0.55, "r²SCAN+rVV10": 0.65, "optB88-vdW": 0.59, "RPBE": 0.49, "range": "0.16 eV, 28% of their mean size (0.10 eV without RPBE)"}, "clean": {"rev-vdW-DF2": 0.56, "r²SCAN+rVV10": 0.68, "optB88-vdW": 0.57, "RPBE": 0.49}}, "reaction_energy_eV": {"covered": {"rev-vdW-DF2": 0.25, "r²SCAN+rVV10": 0.12, "optB88-vdW": 0.27, "RPBE": 0.62, "range": "0.50 eV, 159% of their mean size (0.15 eV without RPBE)", "signs": "agree"}, "clean": {"rev-vdW-DF2": 0.23, "r²SCAN+rVV10": 0.18, "optB88-vdW": 0.23, "RPBE": 0.38}}, "rise_of_the_top_from_the_clean_face_eV": {"rev-vdW-DF2": -0.03, "r²SCAN+rVV10": -0.01, "optB88-vdW": -0.05, "RPBE": -0.05, "range": "0.04 eV, of values near zero (0.04 eV without RPBE)", "signs": "too near zero to tell"}, "rates": {"about": "By transition-state theory, at kT/h over the highest in free energy of the top and the two sides, with no tunnelling, diffusion or count of equivalent paths. Where two fragments meet, a constant is per site, and is to be multiplied by both coverages. The adsorbate's atoms vibrate harmonically on a rigid slab, with imaginary modes and those under 50 cm⁻¹ raised to that, which understates the entropy of what is loosely bound. They leave out the layer's own vibrations and the entropy of its arrangements.", "°C": [200, 300, 400], "forward": {"rev-vdW-DF2_zero_point_change_to_the_top_eV": -0.14, "rev-vdW-DF2_prefactor_over_the_top_at_300_°C_per_s": "1.4e+11", "log10_rate_constant_per_s": {"rev-vdW-DF2": [4.0, 5.3, 6.1], "r²SCAN+rVV10": [4.4, 5.6, 6.4], "optB88-vdW": [3.5, 4.8, 5.7], "RPBE": [0.7, 2.5, 3.8], "range": [3.7, 3.1, 2.6], "range_without_RPBE": [0.9, 0.8, 0.7]}}, "backward": {"rev-vdW-DF2_zero_point_change_to_the_top_eV": -0.06, "rev-vdW-DF2_prefactor_over_the_top_at_300_°C_per_s": "3.0e+12", "log10_rate_constant_per_s": {"rev-vdW-DF2": [7.2, 8.1, 8.8], "r²SCAN+rVV10": [6.2, 7.3, 8.1], "optB88-vdW": [6.8, 7.8, 8.5], "RPBE": [7.8, 8.7, 9.2], "range": [1.6, 1.4, 1.1], "range_without_RPBE": [1.0, 0.8, 0.7]}}, "from_the_gas": {"about": "Of an ideal gas that is trapped at every collision, and then either leaves or takes this step, on 15 sites a nm². It assumes a free way to where the path begins, which may be a ready hole in the layer, so the real chance may be orders of magnitude lower.", "collisions_per_site_and_s_at_10_Pa": [19000.0, 17000.0, 16000.0], "log10_chance_per_collision_if_the_way_in_is_free": {"rev-vdW-DF2": [-4.6, -4.3, -4.1], "r²SCAN+rVV10": [-3.7, -3.5, -3.4], "optB88-vdW": [-4.6, -4.3, -4.1], "RPBE": [-10.0, -8.7, -7.8], "range": [6.3, 5.2, 4.4], "range_without_RPBE": [0.9, 0.8, 0.7]}}}, "in_rev-vdW-DF2": {"apart": {"H2O*": "it lies clear of the slab", "H*": "H to 1 Ir", "OH*": "O to 1 Ir"}, "along_the_path": {"before": {"eV_against_the_top_on_the_structures_mesh": -0.8, "parting_O1–H2_Å": 0.98, "bonded": "it lies clear of the slab"}, "top": {"eV_against_the_top_on_the_structures_mesh": 0.0, "parting_O1–H2_Å": 1.41, "bonded": "O to 1 Ir; H to 1 Ir"}, "after": {"eV_against_the_top_on_the_structures_mesh": -0.54, "parting_O1–H2_Å": 2.72, "bonded": "O to 1 Ir; H to 1 Ir"}}, "at_the_top": {"bonds_to_the_slab_Å": {"O1–Ir(s)": [2.18], "H2–Ir(s)": [1.78]}, "own_bonds_Å": {"O1–H3": 0.98}, "bader_charge_e": -0.25, "bader_charges_e": {"O1": -0.99, "H2": 0.22, "H3": 0.52}, "work_function_eV": {"the_layer_alone": 3.1, "with_it": 3.12}, "wavenumbers_cm-1": "1081i 152 256 353 442 772 953 1076 3540", "to_the_nearest_spectators_Å": ["H2–H(l) 2.41", "H2–H(l) 2.81", "O1–C(l) 2.86"], "structure_Å": "O1 0.00 0.00 2.04; H2 -1.26 0.05 1.43; H3 0.07 -0.96 2.23; Ir(s) 0.50 0.05 -0.08; Ir(s) -2.19 0.06 -0.09; H(l) -1.70 2.26 2.26; H(l) -3.92 -0.43 2.24; C(l) 2.51 1.21 2.68"}}, "notes": ["H2O* is bound differently on the clean face (O to 1 Ir), so the two faces' values are of unlike states.", "Some of the clean face's values are from a cell of another width."], "run_times": ["a search for a fragment's layers with the learned potential PET-MAD (270 atoms): 10,262 s on 16 vCPUs (AMD EPYC).", "anneals by molecular dynamics, and relaxations with a learned potential, and not DFT (210 atoms): 48 s on one shared H100.", "relaxations with a learned potential, and not DFT (210 atoms): 1 s on one shared H100.", "rev-vdW-DF2 relaxation of a slab in our DFT code, 4 runs (210 atoms): 426 to 557 s each on 16 vCPUs (AMD EPYC).", "rev-vdW-DF2 single point on a slab in our DFT code, with a search for lower electronic states, 2 runs (210 to 213 atoms): 815 to 1,086 s each on 32 vCPUs (AMD EPYC, Intel Xeon).", "a search for a fragment's poses with the learned potential PET-MAD (153 atoms): 241 s on 16 vCPUs (AMD EPYC).", "a search for a step's saddles with the learned potential PET-MAD, 2 runs (153 to 213 atoms): 1,297 to 1,595 s each on 16 vCPUs (AMD EPYC, Intel Xeon).", "a search for a fragment's poses among spectators with the learned potential PET-MAD (213 atoms): 1,576 s on 16 vCPUs (Intel Xeon).", "rev-vdW-DF2 search for a saddle and its ends in our DFT code, with the learned potential PET-MAD choosing the steps (213 atoms): 5,608 s on 16 vCPUs (Intel Xeon).", "r²SCAN+rVV10 single point on a slab in our DFT code, with a search for lower electronic states, 2 runs (210 to 213 atoms): 468 to 612 s each on 32 vCPUs (AMD EPYC, Intel Xeon).", "optB88-vdW single point on a slab in our DFT code, with a search for lower electronic states, 2 runs (210 to 213 atoms): 194 to 330 s each on 32 vCPUs (Intel Xeon).", "RPBE single point on a slab in our DFT code, with a search for lower electronic states, 2 runs (210 to 213 atoms): 147 to 217 s each on 32 vCPUs (AMD EPYC, Intel Xeon).", "rev-vdW-DF2 single point on a slab in our DFT code, with a search for lower electronic states (210 atoms): 254 s on 16 vCPUs (Intel Xeon).", "rev-vdW-DF2 force constants of an adsorbate by finite differences in our DFT code (213 atoms): 1,059 s on 16 vCPUs (AMD EPYC)."]}